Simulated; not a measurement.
{"formula": "YSbBr6", "space_group": "C2", "property": "electric field gradients and quadrupole couplings", "method": {"name": "r²SCAN+rVV10", "program": "dft", "known_error": "In our tests on 74 crystals, 83 quadrupole couplings of various elements lay typically 10% from the measured ones, and within 25% four times in five, though small ones can be far off."}, "notes": ["The gradients are for atoms at rest. Vzz is the tensor's principal value of largest size. A coupling is the size of eQVzz/h, for the isotope's tabulated quadrupole moment Q (Stone, IAEA, INDC(NDS)-0833, 2021). A site's number counts its element's sites in the structure's order.", "Spin–orbit coupling is left out, which can move the gradients at and beside Sb. In our tests it moved some heavy elements' by next to nothing, and Bi's in Bi₂Se₃ by over half.", "The remaining notes are on the crystal's structure and ground state.", "The gap of a halide in r²SCAN+rVV10 is typically 25 to 35% too narrow, by our tests.", "With spin–orbit coupling a gap in r²SCAN+rVV10 is usually too narrow, so it needn't be nearer the real one than the gap without."], "values": {"sites": {"Y": {"Vzz_1e21_V_per_m2": 0.83, "asymmetry": 0.22}, "Sb": {"Vzz_1e21_V_per_m2": -0.38, "asymmetry": 0.35, "isotope": "121Sb", "quadrupole_coupling_size_MHz": 5.0, "highest_NQR_line_MHz": 1.47}, "Br1": {"Vzz_1e21_V_per_m2": 20.9, "asymmetry": 0.76, "Vzz_axis": "towards a neighbouring Sb", "isotope": "79Br", "quadrupole_coupling_size_MHz": 156, "highest_NQR_line_MHz": 84.9}, "Br2": {"Vzz_1e21_V_per_m2": 21.0, "asymmetry": 0.74, "Vzz_axis": "towards a neighbouring Sb", "isotope": "79Br", "quadrupole_coupling_size_MHz": 157, "highest_NQR_line_MHz": 85.3}, "Br3": {"Vzz_1e21_V_per_m2": 21.1, "asymmetry": 0.74, "Vzz_axis": "towards a neighbouring Sb", "isotope": "79Br", "quadrupole_coupling_size_MHz": 157, "highest_NQR_line_MHz": 85.5}}}, "structure": {"cell": {"a": 7.051, "b": 12.199, "c": 6.752, "beta": 110.18}, "sites": [["Y", "2a", 0, 0, 0], ["Sb", "2a", 0, 0.3328, 0], ["Br", "4c", 0.236, 0.1654, 0.2552], ["Br", "4c", 0.2452, 0.995, 0.7507], ["Br", "4c", 0.2468, 0.3388, 0.7505]], "relaxed_in": "r²SCAN+rVV10", "starting_structure": "a calculated one from the Open Quantum Materials Database"}, "ground_state": {"method": "r²SCAN+rVV10", "program": "dft", "energy_above_hull_meV_per_atom": 9, "magnetic_order": "none"}, "notes_on_the_results": {"notes": ["By Löwdin's projections, Br1's p orbital along the axis of Vzz holds 1.65 electrons, and the two across it 1.85 each on average; Br2's p orbital along the axis of Vzz holds 1.64 electrons, and the two across it 1.85 each on average; Br3's p orbital along the axis of Vzz holds 1.64 electrons, and the two across it 1.85 each on average. These counts move charge from anions to cations, so they compare only between sites with like neighbours, and to about 0.03 electron. In our tests such counts followed large changes of a gradient, but not always those of about 10%."]}, "run_times": {"this_property": ["r²SCAN+rVV10 single point with electric field gradients (8 atoms, 135 k-points): 41 s on 4 vCPUs (Intel Xeon).", "r²SCAN+rVV10 single point (8 atoms, 135 k-points): 50 s on 4 vCPUs (Intel Xeon).", "Together these used 6.1 vCPU-minutes."]}}